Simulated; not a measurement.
{"formula": "Ta0.476Nb1.524C", "space_group": "P-3m1", "property": "random alloy", "of": {"alloy": "(Ta1-xNbx)2C", "x": 0.762}, "method": {"name": "r²SCAN on a special quasirandom cell of 63 atoms, at 0 K and without the entropy of mixing", "program": "The DFT code, and icet 4.0 for the arrangement", "known_error": "We have no test on such alloys, and in our tests on eight alloys of two metals, the mixing energy missed the measured or fitted one by 17 meV per atom on average, and by 48 in Cu–Au."}, "notes": ["Neither end member was found to have moments, and the cell was calculated without spin.", "The distances are means over each shared site's 3 nearest atoms.", "The formation energy is relative to bcc Nb, bcc Ta and graphite."], "values": {"mixing_energy_meV_per_atom": -0.8, "interaction_parameter_eV_per_shared_site": -0.007, "formation_energy_eV_per_atom": -0.609, "density_g_per_cm3": 9.45, "volume_Å3_per_atom": 14.05, "volume_above_vegards_law_percent": 0.0, "mean_nearest_neighbour_distances_Å": {"Ta–C": 2.19, "Nb–C": 2.2}}, "structure": {"cell": {"a": 3.128, "c": 4.973}, "sites": [[{"Ta": 0.238, "Nb": 0.762}, "2d", "1/3", "2/3", 0.2511], ["C", "1a", 0, 0, 0]], "relaxed_in": "r²SCAN", "starting_structure": "one between the relaxed Ta2C and Nb2C, both begun in the structure of Ta2C, which is a measured one from the Crystallography Open Database"}, "ground_state": {"method": "r²SCAN", "program": "dft", "energy_above_hull_meV_per_atom": 7}, "notes_on_the_results": {"notes": ["Among measured and predicted phases the hull is of Nb2C (Pnma) and Ta2C (P-3m1), and lies 8 meV per atom below the end members in this structure, from which the mixing energy is taken.", "The mixing energy takes the end members on the cell's own k-points, and would be −0.8 meV per atom with them on their usual meshes. In our tests on small cells of metals, the k-points left errors of up to 4 meV per atom in the mixing energy.", "The structure is the supercell's average, in Ta2C's symmetry, and the atoms lie up to 0.02 Å from its sites. A learned potential took the relaxation's first steps, and DFT finished it."]}, "run_times": {"this_property": ["r²SCAN single point, 10 runs (3 atoms): from 2 s (847 k-points, light settings) to 34 s (2,100 k-points) on 4 vCPUs, summing to 1.7 min.", "r²SCAN single point (63 atoms, 100 k-points): 3.4 min on 16 vCPUs (AMD EPYC).", "r²SCAN relaxation, 2 runs (3 atoms, 1,125 k-points, 6 steps): 10 s each on 4 vCPUs.", "r²SCAN relaxation, 3 runs: from 8 s (3 atoms, 6,174 k-points, 5 steps) to 3.2 min (63 atoms, 48 k-points, 4 steps) on 16 vCPUs (AMD EPYC), summing to 3.5 min.", "r²SCAN single point with band energies, 4 runs (3 atoms, 1,352 k-points): from 6 s to 9 s (both of those: bands at 540 k-points) on 4 vCPUs (AMD EPYC), summing to 28 s.", "r²SCAN single point with band energies (3 atoms, 1,352 k-points, bands at 1,995 k-points): 7 s on 16 vCPUs (AMD EPYC).", "r²SCAN single point with density of states (3 atoms, 3,600 k-points): 22 s on 4 vCPUs (Intel Xeon).", "r²SCAN+SOC single point with density of states (3 atoms, 3,600 k-points): 8 s on 16 vCPUs (AMD EPYC).", "The learned potential PET-MAD, first guess at the structure, which DFT may not use (3 atoms): 14 s on 4 vCPUs (AMD EPYC).", "The learned potential PET-MAD, relaxations of the shaken end members, with the choice of their supercell, 2 runs: 41 s (63 atoms) and 54 s (117 atoms) on 4 vCPUs (Intel Xeon).", "HSE06 single point with band energies, 2 runs (3 atoms, 450 k-points, bands at 8 k-points): 49 to 64 s each on 16 vCPUs (AMD EPYC).", "icet and the learned potential PET-MAD, search for a special quasirandom structure, and its relaxation to start DFT from (63 atoms): 24 s on 4 vCPUs (Intel Xeon).", "Together these used 2.7 vCPU-hours.", "Of these, the runs added for a random alloy's supercell (methods run: r²SCAN, a learned potential, HSE06) used 2.7 vCPU-hours.", "A calculation may also rest on runs that weren't added for it.", "Its runs, timed or not, include those on its pure end members."]}}